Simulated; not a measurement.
{"formula": "Zr4TaGa3", "space_group": "I4/mcm", "property": "electric field gradients and quadrupole couplings", "method": {"name": "r²SCAN", "program": "dft", "known_error": "In our tests on 74 crystals, none a known magnet or with a U, 83 quadrupole couplings lay typically 10% from the measured ones, but small ones can be far off, and in four salts with nearly degenerate d orbitals Fe's Mössbauer splittings were mostly 1.6 to 3 times too large."}, "notes": ["The gradients are for atoms at rest. Vzz is the tensor's principal value of largest size. A coupling is the size of eQVzz/h, for the isotope's tabulated quadrupole moment Q (Stone, IAEA, INDC(NDS)-0833, 2021). A site's number counts its element's sites in the structure's order.", "Spin–orbit coupling is left out, which can move the gradients at and beside Ta. In our tests it moved some heavy elements' by next to nothing, and Bi's in Bi₂Se₃ by over half.", "The gradients are those of the magnetic state, whose order, uneven filling of the orbitals or slight distortion can give a site a gradient or an asymmetry that the structure's symmetry forbids. Where it makes a site's atoms differ, the largest is given. An NQR line leaves out the hyperfine field of that order, which would split it."], "caution": "Some of these results are doubtful; see the notes after them.", "structure": {"cell": {"a": 10.733, "c": 5.362}, "sites": [["Zr", "16k", 0.0812, 0.2218, 0], ["Ta", "4b", 0, 0.5, 0.25], ["Ga", "4a", 0, 0, 0.25], ["Ga", "8h", 0.1576, 0.6576, 0]], "relaxed_in": "r²SCAN", "starting_structure": "a guess, made by putting other elements into another crystal's structure, and relaxing or resizing it with learned potentials"}, "values": {"sites": {"Zr": {"Vzz_1e21_V_per_m2": -3.36, "asymmetry": 0.78, "isotope": "91Zr", "quadrupole_coupling_size_MHz": 14.3, "highest_NQR_line_MHz": 3.92}, "Ta": {"Vzz_1e21_V_per_m2": 4.86, "asymmetry": 0.0, "isotope": "181Ta", "quadrupole_coupling_size_MHz": 372, "highest_NQR_line_MHz": 79.8}, "Ga1": {"Vzz_1e21_V_per_m2": 6.51, "asymmetry": 0.0, "Vzz_axis": "along c (towards a neighbouring Ga)", "isotope": "69Ga", "quadrupole_coupling_size_MHz": 26.9, "highest_NQR_line_MHz": 13.5}, "Ga2": {"Vzz_1e21_V_per_m2": -2.94, "asymmetry": 0.6, "Vzz_axis": "at right angles to c", "isotope": "69Ga", "quadrupole_coupling_size_MHz": 12.2, "highest_NQR_line_MHz": 6.44}}}, "ground_state": {"method": "r²SCAN", "program": "dft", "energy_above_hull_meV_per_atom": 8, "magnetic_order": "antiferromagnetic", "kind_of_order_is_decided_in_this_method": false}, "notes_on_the_results": {"notes": ["By Löwdin's projections, Ga1's p orbital along the axis of Vzz holds 0.72 electrons, and the two across it 0.94 each on average; Ga2's p orbital along the axis of Vzz holds 0.91 electrons, and the two across it 0.90 each on average. These counts move charge from anions to cations, so they compare only between sites with like neighbours, and to about 0.03 electron. In our tests such counts followed large changes of a gradient, but not always those of about 10%.", "At Zr and Ta, a coarser mesh of k-points may change the gradient by up to a quarter, or by 0.04 × 10²¹ V/m² where it is small.", "The remaining notes are on the crystal's structure and ground state.", "The magnetic order is undecided, since the lowest states are too close to rank with confidence. DFT often gives a metal weak moments that the real one lacks, so this one's may not be real."]}, "run_times": {"this_property": ["r²SCAN single point with electric field gradients, 2 runs (32 atoms, spin-polarised): 55 s (80 k-points) and 66 s (160 k-points) on 16 vCPUs (AMD EPYC).", "r²SCAN single point (32 atoms, 160 k-points, spin-polarised): 87 s on 16 vCPUs (AMD EPYC).", "Together these used 55 vCPU-minutes."]}}